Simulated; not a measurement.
{"formula": "Mg15In", "space_group": "P-6m2", "property": "orbital make-up of the electronic states", "method": {"name": "r²SCAN, with Löwdin's projections of the states", "program": "our DFT code", "known_error": "In our tests on 61 crystals, our DFT code and VASP agreed within 0.05 eV on a centre and 1 point on a share nine times in ten, but another choice of orbitals often changes a share by 10 to 60% of itself, and typically moves a centre by 0.1 eV, or by 0.3 for an early metal's d and 0.7 for a metal's p."}, "notes": ["Our DFT code projects the states on free atoms' orbitals, made orthogonal by Löwdin's method, and our own script averages over energy, so counts and shares are approximate.", "A shell's centre is the mean energy of the middle 80% of its filled states, over all its element's atoms, and its marks are the means around their 10% and 90% points. Its count includes its share of the bonds, so a formally empty shell has one too.", "Energies are from the Fermi level, and states are counted down to −17 eV. A shell may have gaps between its marks, so its centre is a mean and needn't be a level. Weight in a distant band can pull a mark far out, and the centre too.", "Densities of states are of both spins, and are converged to about 5%, except beside narrow peaks and in dips. Those at the Fermi level are averaged over about 0.1 eV, so beside a steep edge they take in its tail.", "These states are calculated without spin–orbit coupling, which would split In 5p."], "caution": "Some of these results are doubtful; see the notes after them.", "values": {"filled_shells": {"In 5s": {"electrons_per_atom": 1.7, "centre_eV": -5.72, "lower_mark_eV": -7.6, "upper_mark_eV": -1.9}, "In 5p": {"electrons_per_atom": 3.7, "centre_eV": -2.77, "lower_mark_eV": -5.2, "upper_mark_eV": -0.8}}, "states_at_the_fermi_level_per_eV_per_atom": 0.36, "mean_states_per_eV_per_atom_in_ranges_from_the_fermi_level": {"−1.5 to 0 eV": 0.36, "−0.3 to 0 eV": 0.36, "0 to 0.3 eV": 0.4, "0 to 1.5 eV": 0.43}, "shares_at_the_fermi_level_percent": {"In 5p": 8, "In 5s": 1, "the rest": 90}, "states_at_the_fermi_level_per_eV_per_atom_of_its_element": {"In 5s": 0.086, "In 5p": 0.46}}, "structure": {"cell": {"a": 6.36, "c": 10.282}, "sites": [["Mg", "1a", 0, 0, 0], ["Mg", "2h", "1/3", "2/3", 0.2484], ["Mg", "3j", 0.5005, 0.4995, 0], ["Mg", "3k", 0.4989, 0.5011, 0.5], ["Mg", "6n", 0.8329, 0.1671, 0.2506], ["In", "1b", 0, 0, 0.5]], "relaxed_in": "r²SCAN", "starting_structure": "a calculated one, made by putting other elements into a structure from the Materials Project or the Crystallography Open Database and relaxing it with the learned potential PET-OMat"}, "ground_state": {"method": "r²SCAN", "program": "our DFT code", "energy_above_hull_meV_per_atom": 3, "magnetic_order": "none"}, "notes_on_the_results": {"notes": ["Within 1.5 eV of the Fermi level the density of states, per eV and atom and averaged over about 0.1 eV, is highest (0.49) at +0.80 eV. Within 1.5 eV of the Fermi level it is lowest (0.30) at −0.55 eV.", "The rest of the states lies in shells that aren't named, such as most elements' outer s, or in no orbital, as between the atoms. At the Fermi level it is so large that the named shells are a poor description. Most metals' empty p shells aren't projected on, so their neighbours' counts and shares take in part of that weight."]}, "run_times": {"this_property": ["Our DFT code, r²SCAN single point with density of states (16 atoms, 196 k-points, 1,008-point k-mesh for the density of states): 28 s on 16 vCPUs (AMD EPYC)."]}}